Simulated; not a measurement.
{"formula": "Sr2InHfO6", "space_group": "P2_1/c", "property": "orbital make-up of the electronic states", "method": {"name": "r²SCAN, with Löwdin's projections of the states", "program": "our DFT code", "known_error": "In our tests on 61 crystals, our DFT code and VASP agreed within 0.05 eV on a centre and 1 point on a share nine times in ten, but another choice of orbitals often changes a share by 10 to 60% of itself, and typically moves a centre by 0.1 eV, or by 0.3 for an early metal's d and 0.7 for a metal's p."}, "notes": ["Our DFT code projects the states on free atoms' orbitals, made orthogonal by Löwdin's method, and our own script averages over energy, so counts and shares are approximate.", "A shell's centre is the mean energy of the middle 80% of its filled states, over all its element's atoms, and its marks are the means around their 10% and 90% points. Its count includes its share of the bonds, so a formally empty shell has one too.", "What a shell has below the lowest energy that is counted, as in the 2s bands of N, O and F, is left out, so its count can be short.", "Energies are from the Fermi level, and states are counted down to −12 eV, or −17 for In 5s. A shell may have gaps between its marks, so its centre is a mean and needn't be a level. Weight in a distant band can pull a mark far out, and the centre too.", "Densities of states are of both spins, and are converged to about 5%, except beside narrow peaks and in dips. Those at the Fermi level are averaged over about 0.1 eV, so beside a steep edge they take in its tail.", "The rest of the states lies in shells that aren't named, such as most elements' outer s, or in no orbital, as between the atoms. Most metals' empty p shells aren't projected on, so their neighbours' counts and shares take in part of that weight.", "The empty d shell of Sr is projected on for the shares, and not for the counts.", "The d shell of Sr is wide enough to take in part of the neighbours' states, so its weight at the Fermi level can be too high.", "These states are calculated without spin–orbit coupling, which would split Hf 5d and In 5p.", "The remaining notes are on the crystal's structure and ground state.", "r²SCAN can give a metal moments that are too large, or that the real one lacks, and can choose the wrong order."], "caution": "The crystal's structure or ground state is in some doubt; see the notes after the results.", "values": {"filled_shells": {"In 5s": {"electrons_per_atom": 0.5, "centre_eV": -4.82, "lower_mark_eV": -5.9, "upper_mark_eV": -3.7}, "In 5p": {"electrons_per_atom": 0.7, "centre_eV": -2.9, "lower_mark_eV": -3.6, "upper_mark_eV": -1.3}, "Hf 5d": {"electrons_per_atom": 1.8, "centre_eV": -2.53, "lower_mark_eV": -3.8, "upper_mark_eV": -1.4}, "O 2p": {"electrons_per_atom": 5.0, "centre_eV": -1.51, "lower_mark_eV": -3.5, "upper_mark_eV": -0.3}}, "states_at_the_fermi_level_per_eV_per_atom": 0.65, "mean_states_per_eV_per_atom_in_ranges_from_the_fermi_level": {"−1.5 to 0 eV": 1.17, "−0.3 to 0 eV": 0.94, "0 to 0.3 eV": 0.34, "0 to 1.5 eV": 0.067}, "shares_at_the_fermi_level_percent": {"O 2p": 95, "Sr 4d": 2, "the rest": 3}, "states_at_the_fermi_level_per_eV_per_atom_of_its_element": {"Sr 4d": 0.049, "In 5s": 0.004, "In 5p": 0.012, "Hf 5d": 0.028, "O 2p": 1.02}}, "structure": {"cell": {"a": 5.795, "b": 5.851, "c": 10.043, "beta": 125.16}, "sites": [["Sr", "4e", 0.2408, 0.0356, 0.749], ["In", "2a", 0, 0, 0], ["Hf", "2d", 0.5, 0, 0.5], ["O", "4e", 0.178, 0.2085, 0.4609], ["O", "4e", 0.2512, 0.7184, 0.4585], ["O", "4e", 0.3312, 0.0215, 0.2547]], "relaxed_in": "r²SCAN", "starting_structure": "a calculated one from the Alexandria database"}, "ground_state": {"method": "r²SCAN", "program": "our DFT code", "energy_above_hull_meV_per_atom": 106, "magnetic_order": "ferromagnetic"}, "notes_on_the_results": {"notes": ["Within 1.5 eV of the Fermi level the density of states, per eV and atom and averaged over about 0.1 eV, is highest (1.54) at −0.45 eV. It stays above half of that from −1.73 to −0.12 eV, which reaches beyond those 1.5 eV. Within 1.5 eV of the Fermi level it is lowest (0.000) at the upper end of that range.", "The remaining notes are on the crystal's structure and ground state.", "The crystal's carriers and moments are those of holes in its anions' p bands. A functional without exact exchange spreads such holes too far, and so can a hybrid on the same symmetric structure. A real crystal would probably trap them, on single anions or in bonds between two, and not be a magnetic metal."]}, "run_times": {"this_property": ["Our DFT code, r²SCAN single point with density of states, 2 runs (20 atoms, 180 k-points, 1,056-point k-mesh for the density of states, spin-polarised): 2.6 to 2.7 min each on 16 vCPUs (AMD EPYC).", "Of these, the runs added for the analysis of the shells (methods run: r²SCAN) used 42 vCPU-minutes.", "Of these, the runs added for the analysis of the Fermi level (methods run: r²SCAN) used 43 vCPU-minutes.", "A calculation may also rest on runs that weren't added for it."]}}